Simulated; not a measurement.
{"material": "W on BAs(110)", "family": "semiconductors under one contact", "design": {"semiconductor": "BAs", "face": "(110)", "contact": "W"}, "name": "W on BAs(110)", "semiconductor": "BAs", "semiconductor_face": "(110)", "contact": "W", "contact_structure": "bcc", "contact_space_group": "Im-3m", "spin": "none, so any magnetic order is left out", "terminating_element": null, "segregated_element": null, "method": "Periodic cells of alternating semiconductor and contact, each with two interfaces and its own orientation of the contact, which takes the strain. The learned potential PET-MAD chose each cell's endings and arrangement. Our DFT code then relaxed all but the semiconductor's middle in r²SCAN (PAW, 480 eV). A barrier joins r²SCAN's Fermi level to the bulk's HSE06 band edges through the electrostatic potential in that middle, with spin–orbit coupling in the valence edge. It and the interface energy are means of the cell's two interfaces. The interface energy is against the bulk semiconductor and the strained contact, whose strain energy is the learned potential's, at the chemical potentials given, which are in the middle of any range that is left free, and against the pure element for any added atoms. That with no reservoir has each cell at the potentials that favour it least, of those that the two crystals allow. A relaxation has settled once its forces are under 0.12 eV/Å and the next step promises under 0.03 eV, or once they are under 0.35 eV/Å and two steps have gained under 0.03 eV.", "check_against_measurements": {"summary": "The calculated electron barriers were compared with 84 published values, for cleanly laid metals and a few silicides on 16 semiconductors, and their difference between two semiconductors under one contact was 0.42 eV off (root mean square), or 0.38 eV without two partly finished cases. Diamond, SiC, GaN and ZnO were then set aside, as their barriers had been 0.6 to 1.2 eV off in separate checks of changing the contact, and on the other eleven it was 0.30 eV off, against 0.58 eV for predicting none, with barriers that were 0.16 eV too low on average, and nearly 0.4 eV on ZnS, ZnTe and CdTe. The difference between two contacts on one III–V crystal was worse than predicting none, and so was that between two nitrides or other such compounds on Si or Ge. On Ge, counting a later comparison, six of the seven contacts that were calculated under 0.35 eV measure 0.49 to 0.60. The ordered alloys, InAs, GaSb, AlSb, AlP, BP, BAs, BeTe, CdSe, the polar faces of CdS, compound contacts on any of these but Si and Ge, hole barriers, interface energies and the effect of changing the face are unchecked.", "properties": {"electron barrier": {"bar": "missed, with an error in a change of 0.42 eV, against a bar of 0.40 and 1.50 for predicting no change, once two partly finished cases are counted", "least_change_taken_as_resolved": "0.45 eV"}}, "failed": {"a barrier's change between two contacts on one III–V crystal": "an error in a change of 0.22 eV, against a bar of 0.40 and 0.17 for predicting no change", "a barrier's change between two nitrides or other such compounds on Si or Ge": "an error in a change of 0.36 eV, against a bar of 0.40 and 0.26 for predicting no change"}}, "notes": ["arsenic's chemical potential is against its layers as r²SCAN relaxed them, which lie much further apart than in grey arsenic", "every interface is clean and at 0 K; the search lets the outer 3 to 4 Å of each crystal mix, which for a reactive metal can take up most or all of the contact, as that may be only 11 Å thick", "the search is short and can miss the lowest arrangement, and the barriers have no image lowering or band bending", "the k-mesh is shifted to leave out the zone's centre, so states at a band's very edge aren't sampled; a negative barrier means that the Fermi level lies in the band, and its size is rough", "VASP supplied the band edges' small steps from the k-mesh to the true extrema, and the spin–orbit shift"], "caution": "Some of these results are doubtful; see the notes after them.", "electron_barrier_eV": 1.33, "hole_barrier_eV": 0.43, "hse06_band_gap_eV": 1.76, "interface_energy_J_per_m2": 2.1, "interface_energy_with_no_reservoir_J_per_m2": 2.11, "values_are": "means over the cells", "cells_without_a_result": 0, "barrier_standard_error_eV": 0.08, "barrier_standard_error_is": "from the 0.14 eV by which such a contact's cells usually scatter", "chemical_potentials_against_the_elements_eV": {"B": -0.1, "As": -0.1, "W": 0.0}, "cells": [{"contact_face": "(110)", "contact_strains_percent": [0.7, 0.7], "area_angstrom2": 64.8, "formula": "As61B58W53", "electron_barrier_eV": 1.4, "hole_barrier_eV": 0.36, "interface_energy_J_per_m2": 2.18, "k_mesh": [4, 4, 1], "largest_force_eV_per_angstrom": 0.116, "relaxation_settled": true, "thickest_mixed_layer_angstrom": 0.2, "contact_atoms": 53, "contact_atoms_over_3.6_angstrom_from_the_semiconductors": 32, "structure_from_the_learned_potential": {"lattice_angstrom": [[6.769, 4.786, 0.0], [-6.769, 4.786, 0.0], [-4.577, -1.533, 38.85]], "species": ["W", "W", "W", "W", "W", "W", "W", "W", "W", "W", "W", "As", "W", "W", "W", "W", "W", "W", "B", "B", "As", "As", "B", "As", "As", "As", "As", "As", "B", "B", "As", "B", "B", "B", "B", "As", "B", "As", "B", "As", "As", "As", "B", "As", "B", "B", "As", "As", "B", "B", "As", "B", "As", "B", "As", "B", "As", "B", "As", "B", "As", "B", "As", "B", "As", "B", "As", "B", "As", "B", "As", "B", "As", "B", "As", "B", "As", "B", "As", "B", "As", "B", "As", "B", "As", "B", "As", "B", "As", "B", "As", "B", "As", "B", "As", "B", "As", "B", "As", "B", "As", "B", "As", "B", "As", "B", "As", "B", "B", "As", "As", "B", "As", "B", "As", "As", "As", "B", "As", "B", "B", "B", "B", "As", "B", "B", "As", "As", "As", "As", "As", "B", "As", "As", "B", "B", "W", "W", "W", "W", "W", "W", "W", "W", "W", "W", "W", "W", "W", "W", "W", "W", "W", "W", "W", "W", "W", "W", "W", "W", "W", "W", "W", "W", "W", "W", "W", "W", "W", "W", "W", "W"], "cartesian_positions_angstrom": [[-3.035, 6.52, -16.166], [-0.029, 7.591, -16.136], [4.47, 4.434, -16.113], [2.176, 5.988, -16.106], [1.442, 3.367, -16.06], [-3.803, 3.846, -16.081], [-0.819, 4.899, -16.072], [0.723, 0.683, -16.066], [-1.549, 2.276, -16.047], [-1.522, 7.144, -14.068], [-4.447, 6.062, -14.032], [3.035, 3.865, -13.96], [3.626, 6.484, -13.891], [6.045, 4.893, -13.84], [1.471, 8.15, -13.811], [0.587, 5.474, -13.783], [-2.37, 4.389, -13.757], [-0.093, 2.82, -13.742], [-4.235, 4.478, -12.11], [-0.265, 4.334, -12.024], [-1.631, 1.541, -11.962], [1.995, 6.305, -11.938], [-6.079, 4.382, -11.929], [-1.432, 5.993, -11.894], [1.411, 1.518, -11.744], [3.405, 3.665, -10.247], [-3.45, 3.67, -10.201], [0.067, 8.32, -10.165], [-1.673, 7.181, -10.154], [-1.713, 2.448, -10.112], [-0.016, 3.635, -10.096], [1.747, 7.138, -10.048], [1.703, 2.503, -10.026], [0.014, 0.003, -8.49], [-3.394, 4.832, -8.481], [5.063, 5.969, -8.474], [3.409, 4.734, -8.466], [-1.692, 6.009, -8.458], [-0.015, 4.825, -8.433], [1.687, 1.221, -8.434], [1.726, 5.932, -8.427], [-3.381, 3.596, -6.793], [-1.692, 2.389, -6.781], [0.005, 8.38, -6.783], [1.702, 7.177, -6.772], [-1.692, 7.186, -6.764], [-0.004, 3.593, -6.763], [3.392, 3.587, -6.759], [1.693, 2.399, -6.746], [-3.382, 4.785, -5.084], [1.698, 5.987, -5.074], [0.0, -0.002, -5.081], [-1.689, 5.984, -5.076], [0.001, 4.789, -5.072], [-1.693, 1.199, -5.08], [3.387, 4.784, -5.074], [-5.076, 5.982, -5.069], [-1.692, 7.18, -3.384], [-3.384, 3.59, -3.384], [1.692, 2.393, -3.384], [0.0, 8.376, -3.384], [1.692, 7.18, -3.384], [0.0, 3.59, -3.384], [-1.692, 2.393, -3.384], [3.384, 3.59, -3.384], [-6.769, 4.786, -1.692], [-1.692, 5.983, -1.692], [3.384, 4.786, -1.692], [-5.077, 5.983, -1.692], [-3.384, 4.786, -1.692], [1.692, 5.983, -1.692], [0.0, 4.786, -1.692], [-1.692, 1.197, -1.692], [1.692, 2.393, 0.0], [0.0, 8.376, 0.0], [-1.692, 2.393, 0.0], [3.384, 3.59, 0.0], [-1.692, 7.18, 0.0], [-3.384, 3.59, 0.0], [1.692, 7.18, 0.0], [0.0, 3.59, 0.0], [3.384, 4.786, 1.692], [-5.077, 5.983, 1.692], [0.0, 4.786, 1.692], [-1.692, 1.197, 1.692], [-6.769, 4.786, 1.692], [-1.692, 5.983, 1.692], [-3.384, 4.786, 1.692], [1.692, 5.983, 1.692], [-1.692, 2.393, 3.384], [3.384, 3.59, 3.384], [1.692, 7.18, 3.384], [0.0, 3.59, 3.384], [1.692, 2.393, 3.384], [0.0, 8.376, 3.384], [-1.692, 7.18, 3.384], [-3.384, 3.59, 3.384], [-0.004, 4.788, 5.069], [-1.696, 1.196, 5.081], [-3.384, 4.783, 5.083], [1.693, 5.985, 5.075], [3.382, 4.784, 5.081], [-5.078, 5.981, 5.066], [-0.002, -0.003, 5.08], [-1.693, 5.984, 5.073], [1.684, 2.399, 6.74], [-0.013, 3.591, 6.756], [-1.698, 7.184, 6.758], [1.699, 7.175, 6.771], [3.387, 3.582, 6.774], [-0.001, 8.377, 6.781], [-1.7, 2.382, 6.783], [-3.387, 3.592, 6.789], [-0.023, 4.834, 8.413], [1.676, 1.217, 8.419], [1.722, 5.927, 8.425], [-1.708, 6.005, 8.446], [-3.411, 4.827, 8.472], [5.055, 5.964, 8.487], [-6.762, 4.78, 8.491], [3.4, 4.727, 8.5], [1.683, 2.495, 10.008], [1.744, 7.112, 10.054], [-0.019, 3.653, 10.065], [-1.724, 2.482, 10.094], [-1.682, 7.164, 10.148], [0.056, 8.297, 10.162], [-3.475, 3.673, 10.192], [3.392, 3.625, 10.306], [1.355, 1.508, 11.715], [-1.432, 5.991, 11.874], [-6.122, 4.37, 11.916], [2.044, 6.227, 11.965], [-1.609, 1.674, 11.968], [-0.265, 4.352, 11.988], [-4.27, 4.478, 12.107], [-0.076, 2.859, 13.714], [-2.404, 4.449, 13.751], [0.563, 5.495, 13.787], [1.421, 8.166, 13.793], [5.979, 4.929, 13.798], [2.927, 3.945, 13.863], [3.637, 6.572, 13.884], [-4.5, 6.092, 13.987], [-1.635, 7.212, 14.003], [1.41, 3.428, 16.039], [-1.581, 2.337, 16.039], [0.657, 0.733, 16.047], [-0.877, 4.964, 16.049], [4.389, 4.489, 16.058], [-3.858, 3.906, 16.066], [2.128, 6.056, 16.092], [-0.094, 7.643, 16.098], [-3.097, 6.581, 16.128], [-1.604, 7.123, 18.307], [5.909, 4.998, 18.29], [0.642, 5.518, 18.298], [1.4, 8.183, 18.299], [-4.62, 6.058, 18.301], [2.9, 3.934, 18.296], [3.655, 6.589, 18.298], [-2.358, 4.45, 18.294], [-0.105, 2.863, 18.284], [-0.102, 7.642, 20.54], [0.655, 0.742, 20.506], [2.147, 6.051, 20.546], [-3.873, 3.921, 20.528], [-3.11, 6.593, 20.534], [4.402, 4.464, 20.518], [-1.616, 2.337, 20.53], [-0.859, 4.994, 20.527], [1.397, 3.41, 20.527]]}, "structure_relaxed_in_r2scan": {"lattice_angstrom": [[6.769, 4.786, 0.0], [-6.769, 4.786, 0.0], [-4.56, -1.523, 38.832]], "species": ["W", "W", "W", "W", "W", "W", "W", "W", "W", "W", "W", "As", "W", "W", "W", "W", "W", "W", "B", "B", "As", "As", "B", "As", "As", "As", "As", "As", "B", "B", "As", "B", "B", "B", "B", "As", "B", "As", "B", "As", "As", "As", "B", "As", "B", "B", "As", "As", "B", "B", "As", "B", "As", "B", "As", "B", "As", "B", "As", "B", "As", "B", "As", "B", "As", "B", "As", "B", "As", "B", "As", "B", "As", "B", "As", "B", "As", "B", "As", "B", "As", "B", "As", "B", "As", "B", "As", "B", "As", "B", "As", "B", "As", "B", "As", "B", "As", "B", "As", "B", "As", "B", "As", "B", "As", "B", "As", "B", "B", "As", "As", "B", "As", "B", "As", "As", "As", "B", "As", "B", "B", "B", "B", "As", "B", "B", "As", "As", "As", "As", "As", "B", "As", "As", "B", "B", "W", "W", "W", "W", "W", "W", "W", "W", "W", "W", "W", "W", "W", "W", "W", "W", "W", "W", "W", "W", "W", "W", "W", "W", "W", "W", "W", "W", "W", "W", "W", "W", "W", "W", "W", "W"], "cartesian_positions_angstrom": [[-3.057, 6.512, -16.135], [-0.044, 7.577, -16.121], [4.472, 4.428, -16.126], [2.179, 5.964, -16.088], [1.441, 3.34, -16.077], [-3.817, 3.837, -16.064], [-0.823, 4.888, -16.065], [0.696, 0.664, -16.045], [-1.559, 2.263, -16.052], [-1.522, 7.108, -14.056], [-4.477, 6.031, -14.004], [3.077, 3.832, -13.965], [3.625, 6.459, -13.892], [6.02, 4.845, -13.808], [1.467, 8.106, -13.806], [0.565, 5.472, -13.797], [-2.387, 4.362, -13.738], [-0.106, 2.821, -13.758], [-4.227, 4.432, -12.134], [-0.272, 4.323, -12.015], [-1.608, 1.578, -11.952], [2.008, 6.182, -11.902], [-6.075, 4.387, -11.942], [-1.446, 5.986, -11.863], [1.363, 1.526, -11.753], [3.411, 3.681, -10.278], [-3.458, 3.662, -10.195], [0.071, 8.314, -10.165], [-1.678, 7.184, -10.14], [-1.719, 2.468, -10.097], [-0.021, 3.64, -10.081], [1.744, 7.13, -10.055], [1.701, 2.512, -10.032], [0.01, 0.005, -8.49], [-3.396, 4.833, -8.472], [5.059, 5.971, -8.469], [3.411, 4.731, -8.468], [-1.695, 6.012, -8.446], [-0.012, 4.832, -8.42], [1.685, 1.225, -8.437], [1.73, 5.934, -8.422], [-3.382, 3.596, -6.786], [-1.691, 2.392, -6.776], [0.003, 8.381, -6.78], [1.702, 7.181, -6.769], [-1.692, 7.19, -6.754], [-0.004, 3.593, -6.758], [3.392, 3.587, -6.759], [1.691, 2.402, -6.746], [-3.382, 4.789, -5.081], [1.695, 5.987, -5.073], [0.002, 0.001, -5.08], [-1.689, 5.985, -5.073], [-0.0, 4.79, -5.07], [-1.693, 1.198, -5.079], [3.385, 4.788, -5.073], [-5.077, 5.983, -5.07], [-1.692, 7.18, -3.384], [-3.384, 3.59, -3.384], [1.692, 2.393, -3.384], [0.0, 8.376, -3.384], [1.692, 7.18, -3.384], [0.0, 3.59, -3.384], [-1.692, 2.393, -3.384], [3.384, 3.59, -3.384], [-6.769, 4.786, -1.692], [-1.692, 5.983, -1.692], [3.384, 4.786, -1.692], [-5.077, 5.983, -1.692], [-3.384, 4.786, -1.692], [1.692, 5.983, -1.692], [0.0, 4.786, -1.692], [-1.692, 1.197, -1.692], [1.692, 2.393, 0.0], [0.0, 8.376, 0.0], [-1.692, 2.393, 0.0], [3.384, 3.59, 0.0], [-1.692, 7.18, 0.0], [-3.384, 3.59, 0.0], [1.692, 7.18, 0.0], [0.0, 3.59, 0.0], [3.384, 4.786, 1.692], [-5.077, 5.983, 1.692], [0.0, 4.786, 1.692], [-1.692, 1.197, 1.692], [-6.769, 4.786, 1.692], [-1.692, 5.983, 1.692], [-3.384, 4.786, 1.692], [1.692, 5.983, 1.692], [-1.692, 2.393, 3.384], [3.384, 3.59, 3.384], [1.692, 7.18, 3.384], [0.0, 3.59, 3.384], [1.692, 2.393, 3.384], [0.0, 8.376, 3.384], [-1.692, 7.18, 3.384], [-3.384, 3.59, 3.384], [-0.004, 4.79, 5.068], [-1.696, 1.197, 5.08], [-3.383, 4.788, 5.081], [1.692, 5.986, 5.073], [3.383, 4.787, 5.08], [-5.078, 5.983, 5.067], [-0.0, 0.0, 5.08], [-1.692, 5.985, 5.07], [1.685, 2.402, 6.74], [-0.009, 3.592, 6.753], [-1.697, 7.188, 6.751], [1.7, 7.18, 6.767], [3.389, 3.584, 6.771], [-0.001, 8.378, 6.779], [-1.696, 2.388, 6.778], [-3.386, 3.594, 6.784], [-0.014, 4.837, 8.408], [1.673, 1.221, 8.423], [1.729, 5.932, 8.422], [-1.703, 6.007, 8.436], [-3.409, 4.833, 8.466], [5.056, 5.971, 8.482], [-6.764, 4.783, 8.49], [3.405, 4.732, 8.494], [1.682, 2.51, 10.008], [1.748, 7.113, 10.056], [-0.023, 3.662, 10.069], [-1.724, 2.497, 10.088], [-1.682, 7.166, 10.134], [0.065, 8.294, 10.159], [-3.475, 3.67, 10.194], [3.4, 3.639, 10.309], [1.364, 1.511, 11.711], [-1.444, 6.004, 11.859], [-6.126, 4.39, 11.925], [2.052, 6.161, 11.942], [-1.606, 1.672, 11.953], [-0.282, 4.353, 12.002], [-4.267, 4.465, 12.123], [-0.062, 2.868, 13.731], [-2.38, 4.434, 13.759], [0.574, 5.493, 13.809], [1.414, 8.156, 13.794], [5.966, 4.904, 13.78], [2.935, 3.93, 13.873], [3.63, 6.577, 13.876], [-4.506, 6.095, 13.975], [-1.627, 7.186, 14.001], [1.416, 3.413, 16.052], [-1.586, 2.323, 16.042], [0.657, 0.727, 16.042], [-0.867, 4.955, 16.05], [4.393, 4.48, 16.059], [-3.86, 3.9, 16.06], [2.134, 6.059, 16.076], [-0.102, 7.643, 16.094], [-3.099, 6.577, 16.115], [-1.598, 7.12, 18.297], [5.916, 4.991, 18.289], [0.644, 5.515, 18.293], [1.408, 8.178, 18.296], [-4.62, 6.05, 18.299], [2.908, 3.929, 18.282], [3.662, 6.583, 18.29], [-2.352, 4.447, 18.288], [-0.099, 2.865, 18.285], [-0.101, 7.647, 20.545], [0.664, 0.74, 20.5], [2.149, 6.046, 20.534], [-3.871, 3.923, 20.515], [-3.101, 6.584, 20.529], [4.408, 4.456, 20.512], [-1.611, 2.327, 20.525], [-0.855, 4.991, 20.519], [1.406, 3.399, 20.515]]}}, {"contact_face": "(110)", "contact_strains_percent": [0.7, 0.7], "area_angstrom2": 64.8, "formula": "As44B44W54", "electron_barrier_eV": 1.21, "hole_barrier_eV": 0.55, "interface_energy_J_per_m2": 2.45, "k_mesh": [4, 4, 1], "largest_force_eV_per_angstrom": 0.098, "relaxation_settled": true, "thickest_mixed_layer_angstrom": 0.0, "contact_atoms": 54, "contact_atoms_over_3.6_angstrom_from_the_semiconductors": 36, "structure_from_the_learned_potential": {"lattice_angstrom": [[6.769, 4.786, 0.0], [-6.769, 4.786, 0.0], [5.635, 0.007, 32.241]], "species": ["W", "W", "W", "W", "W", "W", "W", "W", "W", "W", "W", "W", "W", "W", "W", "W", "W", "W", "B", "B", "B", "As", "As", "As", "As", "B", "As", "As", "As", "B", "B", "B", "B", "As", "B", "As", "B", "As", "B", "As", "B", "As", "B", "As", "B", "As", "B", "As", "B", "As", "B", "As", "B", "As", "B", "As", "B", "As", "B", "As", "B", "As", "B", "As", "B", "As", "B", "As", "B", "As", "B", "As", "B", "As", "B", "As", "B", "As", "B", "As", "B", "As", "B", "As", "B", "As", "B", "As", "B", "As", "As", "B", "B", "B", "B", "As", "As", "As", "B", "As", "As", "As", "As", "B", "B", "B", "W", "W", "W", "W", "W", "W", "W", "W", "W", "W", "W", "W", "W", "W", "W", "W", "W", "W", "W", "W", "W", "W", "W", "W", "W", "W", "W", "W", "W", "W", "W", "W", "W", "W", "W", "W"], "cartesian_positions_angstrom": [[-3.382, 6.204, -12.808], [1.125, 3.015, -12.795], [-5.641, 4.615, -12.797], [-1.122, 4.616, -12.799], [-1.12, 7.801, -12.797], [1.164, 6.21, -12.756], [-1.158, 1.423, -12.754], [-3.382, 3.015, -12.728], [3.387, 4.603, -12.733], [-1.073, 6.206, -10.661], [1.075, 1.418, -10.657], [3.386, 2.984, -10.58], [5.625, 4.55, -10.539], [1.15, 4.552, -10.54], [1.108, 7.844, -10.539], [-1.101, 3.06, -10.54], [-3.382, 4.625, -10.499], [3.391, 6.18, -10.437], [3.378, 4.425, -8.923], [-0.095, 4.734, -8.607], [-6.668, 4.737, -8.604], [1.518, 6.276, -8.583], [-1.495, 1.496, -8.586], [-1.805, 5.922, -8.305], [-4.956, 5.92, -8.302], [-3.38, 4.645, -8.264], [3.386, 3.673, -6.882], [0.009, 3.617, -6.8], [-0.005, 8.401, -6.801], [-1.717, 7.244, -6.736], [1.72, 2.457, -6.736], [1.657, 7.162, -6.707], [-1.651, 2.377, -6.707], [-3.382, 3.485, -6.686], [-3.384, 4.779, -5.057], [1.675, 5.96, -5.059], [0.015, 0.002, -5.083], [-1.701, 6.0, -5.071], [-0.012, 4.789, -5.082], [-1.671, 1.174, -5.06], [3.386, 4.804, -5.109], [-5.065, 6.0, -5.071], [-1.692, 7.18, -3.384], [-3.384, 3.59, -3.384], [1.692, 2.393, -3.384], [0.0, 8.376, -3.384], [1.692, 7.18, -3.384], [0.0, 3.59, -3.384], [-1.692, 2.393, -3.384], [3.384, 3.59, -3.384], [-6.769, 4.786, -1.692], [-1.692, 5.983, -1.692], [3.384, 4.786, -1.692], [-5.077, 5.983, -1.692], [-3.384, 4.786, -1.692], [1.692, 5.983, -1.692], [0.0, 4.786, -1.692], [-1.692, 1.197, -1.692], [1.692, 2.393, 0.0], [0.0, 8.376, 0.0], [-1.692, 2.393, 0.0], [3.384, 3.59, 0.0], [-1.692, 7.18, 0.0], [-3.384, 3.59, 0.0], [1.692, 7.18, 0.0], [0.0, 3.59, 0.0], [3.384, 4.786, 1.692], [-5.077, 5.983, 1.692], [0.0, 4.786, 1.692], [-1.692, 1.197, 1.692], [-6.769, 4.786, 1.692], [-1.692, 5.983, 1.692], [-3.384, 4.786, 1.692], [1.692, 5.983, 1.692], [-1.692, 2.393, 3.384], [3.384, 3.59, 3.384], [1.692, 7.18, 3.384], [0.0, 3.59, 3.384], [1.692, 2.393, 3.384], [0.0, 8.376, 3.384], [-1.692, 7.18, 3.384], [-3.384, 3.59, 3.384], [-0.003, 4.777, 5.057], [-1.713, 1.173, 5.059], [-3.374, 4.788, 5.082], [1.68, 5.997, 5.07], [3.37, 4.786, 5.083], [-5.059, 5.959, 5.058], [-0.002, 0.015, 5.109], [-1.683, 5.999, 5.071], [-0.003, 3.481, 6.685], [1.728, 2.375, 6.705], [-1.735, 2.375, 6.707], [-1.668, 7.24, 6.738], [1.663, 7.239, 6.736], [-3.396, 3.612, 6.799], [3.389, 3.611, 6.802], [-0.001, 8.456, 6.881], [-0.005, 4.639, 8.265], [-1.582, 5.913, 8.304], [1.569, 5.916, 8.306], [-1.888, 1.488, 8.586], [1.87, 1.483, 8.583], [-3.294, 4.732, 8.606], [3.279, 4.728, 8.61], [0.008, 9.212, 8.922], [-0.005, 1.395, 10.439], [-0.005, 4.629, 10.493], [2.278, 3.055, 10.536], [-2.286, 3.058, 10.539], [4.53, 4.551, 10.54], [-4.535, 4.553, 10.542], [-0.003, 7.773, 10.58], [-2.315, 6.206, 10.659], [2.31, 6.204, 10.657], [-0.003, 3.017, 12.727], [-0.004, 9.392, 12.733], [-4.548, 6.212, 12.758], [4.541, 6.212, 12.757], [-2.262, 4.618, 12.799], [2.258, 7.804, 12.796], [2.255, 4.617, 12.796], [-2.264, 7.803, 12.798], [-0.003, 6.206, 12.809], [2.246, 3.02, 15.006], [-2.273, 6.208, 15.01], [-0.004, 4.614, 14.999], [-0.002, 1.427, 14.996], [-4.526, 4.617, 15.003], [-2.253, 3.02, 15.001], [4.519, 4.615, 15.001], [-0.004, 7.803, 15.007], [2.263, 6.208, 15.007], [-4.518, 6.216, 17.246], [-2.27, 4.617, 17.241], [0.003, 3.022, 17.237], [0.006, 9.405, 17.239], [2.253, 7.805, 17.236], [4.522, 6.21, 17.232], [-2.267, 7.809, 17.241], [-0.015, 6.209, 17.236], [2.253, 4.616, 17.244]]}, "structure_relaxed_in_r2scan": {"lattice_angstrom": [[6.769, 4.786, 0.0], [-6.769, 4.786, 0.0], [5.652, -0.009, 32.21]], "species": ["W", "W", "W", "W", "W", "W", "W", "W", "W", "W", "W", "W", "W", "W", "W", "W", "W", "W", "B", "B", "B", "As", "As", "As", "As", "B", "As", "As", "As", "B", "B", "B", "B", "As", "B", "As", "B", "As", "B", "As", "B", "As", "B", "As", "B", "As", "B", "As", "B", "As", "B", "As", "B", "As", "B", "As", "B", "As", "B", "As", "B", "As", "B", "As", "B", "As", "B", "As", "B", "As", "B", "As", "B", "As", "B", "As", "B", "As", "B", "As", "B", "As", "B", "As", "B", "As", "B", "As", "B", "As", "As", "B", "B", "B", "B", "As", "As", "As", "B", "As", "As", "As", "As", "B", "B", "B", "W", "W", "W", "W", "W", "W", "W", "W", "W", "W", "W", "W", "W", "W", "W", "W", "W", "W", "W", "W", "W", "W", "W", "W", "W", "W", "W", "W", "W", "W", "W", "W", "W", "W", "W", "W"], "cartesian_positions_angstrom": [[-3.396, 6.231, -12.817], [1.109, 3.044, -12.78], [-5.656, 4.65, -12.781], [-1.13, 4.65, -12.785], [-1.127, 7.829, -12.781], [1.152, 6.237, -12.759], [-1.17, 1.449, -12.761], [-3.393, 3.039, -12.716], [3.374, 4.646, -12.762], [-1.103, 6.233, -10.674], [1.071, 1.442, -10.663], [3.371, 3.003, -10.589], [5.578, 4.588, -10.547], [1.168, 4.593, -10.542], [1.082, 7.908, -10.504], [-1.095, 3.131, -10.508], [-3.394, 4.658, -10.522], [3.382, 6.183, -10.467], [3.361, 4.422, -8.926], [-0.183, 4.617, -8.639], [-6.587, 4.622, -8.646], [1.499, 6.306, -8.6], [-1.466, 1.527, -8.608], [-1.809, 5.907, -8.298], [-4.944, 5.908, -8.303], [-3.376, 4.653, -8.295], [3.384, 3.669, -6.884], [0.016, 3.608, -6.794], [-0.01, 8.396, -6.796], [-1.715, 7.237, -6.74], [1.72, 2.445, -6.737], [1.653, 7.157, -6.703], [-1.646, 2.37, -6.703], [-3.382, 3.487, -6.707], [-3.382, 4.771, -5.065], [1.678, 5.96, -5.059], [0.015, 0.005, -5.081], [-1.702, 5.998, -5.072], [-0.011, 4.791, -5.08], [-1.676, 1.172, -5.06], [3.385, 4.799, -5.106], [-5.062, 5.995, -5.071], [-1.692, 7.18, -3.384], [-3.384, 3.59, -3.384], [1.692, 2.393, -3.384], [0.0, 8.376, -3.384], [1.692, 7.18, -3.384], [0.0, 3.59, -3.384], [-1.692, 2.393, -3.384], [3.384, 3.59, -3.384], [-6.769, 4.786, -1.692], [-1.692, 5.983, -1.692], [3.384, 4.786, -1.692], [-5.077, 5.983, -1.692], [-3.384, 4.786, -1.692], [1.692, 5.983, -1.692], [0.0, 4.786, -1.692], [-1.692, 1.197, -1.692], [1.692, 2.393, 0.0], [0.0, 8.376, 0.0], [-1.692, 2.393, 0.0], [3.384, 3.59, 0.0], [-1.692, 7.18, 0.0], [-3.384, 3.59, 0.0], [1.692, 7.18, 0.0], [0.0, 3.59, 0.0], [3.384, 4.786, 1.692], [-5.077, 5.983, 1.692], [0.0, 4.786, 1.692], [-1.692, 1.197, 1.692], [-6.769, 4.786, 1.692], [-1.692, 5.983, 1.692], [-3.384, 4.786, 1.692], [1.692, 5.983, 1.692], [-1.692, 2.393, 3.384], [3.384, 3.59, 3.384], [1.692, 7.18, 3.384], [0.0, 3.59, 3.384], [1.692, 2.393, 3.384], [0.0, 8.376, 3.384], [-1.692, 7.18, 3.384], [-3.384, 3.59, 3.384], [-0.002, 4.77, 5.066], [-1.708, 1.17, 5.059], [-3.373, 4.789, 5.081], [1.678, 5.994, 5.071], [3.37, 4.79, 5.082], [-5.062, 5.958, 5.059], [-0.0, 0.01, 5.108], [-1.682, 5.996, 5.072], [-0.003, 3.483, 6.707], [1.732, 2.366, 6.704], [-1.738, 2.366, 6.704], [-1.669, 7.232, 6.742], [1.664, 7.228, 6.739], [-3.401, 3.604, 6.794], [3.395, 3.606, 6.797], [0.0, 8.451, 6.886], [-0.008, 4.648, 8.295], [-1.576, 5.9, 8.3], [1.562, 5.902, 8.304], [-1.908, 1.522, 8.609], [1.888, 1.516, 8.603], [-3.203, 4.61, 8.641], [3.198, 4.612, 8.648], [0.019, 9.205, 8.928], [0.001, 1.393, 10.47], [0.005, 4.655, 10.521], [2.299, 3.116, 10.507], [-2.294, 3.125, 10.508], [4.57, 4.585, 10.546], [-4.556, 4.587, 10.544], [0.008, 7.786, 10.591], [-2.286, 6.229, 10.676], [2.308, 6.224, 10.667], [0.004, 3.032, 12.718], [0.005, 9.426, 12.764], [-4.541, 6.23, 12.762], [4.55, 6.228, 12.762], [-2.259, 4.643, 12.785], [2.271, 7.824, 12.782], [2.267, 4.643, 12.783], [-2.262, 7.823, 12.783], [0.006, 6.225, 12.819], [2.255, 3.032, 14.991], [-2.263, 6.226, 15.0], [0.005, 4.627, 14.987], [0.006, 1.445, 14.984], [-4.51, 4.642, 14.992], [-2.248, 3.035, 14.989], [4.516, 4.641, 14.988], [0.004, 7.827, 14.988], [2.27, 6.225, 15.002], [-4.513, 6.23, 17.227], [-2.253, 4.639, 17.222], [0.007, 3.03, 17.22], [0.003, 9.428, 17.219], [2.258, 7.826, 17.223], [4.526, 6.225, 17.211], [-2.259, 7.821, 17.222], [-0.008, 6.224, 17.209], [2.258, 4.626, 17.224]]}}, {"contact_face": "(100)", "contact_strains_percent": [6.8, 0.7], "area_angstrom2": 64.8, "formula": "As48B48W54", "electron_barrier_eV": 1.37, "hole_barrier_eV": 0.39, "interface_energy_J_per_m2": 1.68, "k_mesh": [4, 4, 1], "largest_force_eV_per_angstrom": 0.115, "relaxation_settled": true, "thickest_mixed_layer_angstrom": 0.0, "contact_atoms": 54, "contact_atoms_over_3.6_angstrom_from_the_semiconductors": 34, "structure_from_the_learned_potential": {"lattice_angstrom": [[6.769, 0.0, 0.0], [0.0, 9.573, 0.0], [1.681, 3.987, 34.267]], "species": ["W", "W", "W", "W", "W", "W", "W", "W", "W", "W", "W", "W", "W", "W", "W", "W", "W", "W", "B", "B", "As", "As", "B", "B", "As", "As", "As", "As", "B", "B", "As", "As", "B", "B", "B", "B", "As", "As", "B", "B", "As", "As", "B", "As", "B", "As", "B", "As", "B", "As", "B", "As", "B", "As", "B", "As", "B", "As", "B", "As", "B", "As", "B", "As", "B", "As", "B", "As", "B", "As", "B", "As", "B", "As", "B", "As", "B", "As", "B", "As", "B", "As", "B", "As", "B", "As", "B", "As", "B", "As", "B", "As", "B", "As", "B", "As", "B", "As", "B", "B", "As", "As", "B", "B", "As", "As", "As", "As", "B", "B", "As", "As", "B", "B", "W", "W", "W", "W", "W", "W", "W", "W", "W", "W", "W", "W", "W", "W", "W", "W", "W", "W", "W", "W", "W", "W", "W", "W", "W", "W", "W", "W", "W", "W", "W", "W", "W", "W", "W", "W"], "cartesian_positions_angstrom": [[1.697, 3.75, -14.917], [5.082, 3.75, -14.917], [5.08, 0.544, -14.899], [1.696, 0.544, -14.899], [5.079, 6.981, -14.828], [1.695, 6.981, -14.828], [3.388, 5.386, -13.447], [6.773, 5.386, -13.447], [3.39, 2.138, -13.4], [6.774, 2.138, -13.4], [3.388, 8.509, -13.258], [6.773, 8.509, -13.258], [1.697, 0.614, -11.894], [5.081, 0.614, -11.894], [5.078, 3.77, -11.889], [1.694, 3.77, -11.889], [1.696, 6.811, -11.403], [5.081, 6.811, -11.403], [3.387, 5.258, -11.247], [6.772, 5.258, -11.247], [3.391, 8.68, -10.411], [6.776, 8.681, -10.411], [1.7, 2.23, -10.174], [5.084, 2.229, -10.174], [6.774, 3.527, -9.882], [3.39, 3.527, -9.882], [1.698, 6.04, -8.613], [5.082, 6.04, -8.612], [3.389, 9.56, -8.449], [6.774, 9.56, -8.448], [5.081, 1.176, -8.418], [1.696, 1.177, -8.418], [6.773, 4.852, -8.344], [3.388, 4.851, -8.343], [1.695, 7.178, -6.832], [5.08, 7.178, -6.832], [3.388, 8.352, -6.793], [6.772, 8.353, -6.792], [5.081, 2.418, -6.739], [1.695, 2.419, -6.738], [6.772, 3.62, -6.71], [3.388, 3.618, -6.708], [0.002, -0.011, -5.089], [5.078, 5.992, -5.098], [0.001, 4.799, -5.044], [5.078, 1.187, -5.077], [3.386, -0.013, -5.09], [1.694, 5.993, -5.098], [3.385, 4.799, -5.043], [1.695, 1.187, -5.077], [1.692, 2.393, -3.384], [0.0, 8.376, -3.384], [1.692, 7.18, -3.384], [0.0, 3.59, -3.384], [5.077, 2.393, -3.384], [3.384, 8.376, -3.384], [5.077, 7.18, -3.384], [3.384, 3.59, -3.384], [3.384, 4.786, -1.692], [1.692, 1.197, -1.692], [3.384, 0.0, -1.692], [1.692, 5.983, -1.692], [0.0, 4.786, -1.692], [5.077, 1.197, -1.692], [0.0, 0.0, -1.692], [5.077, 5.983, -1.692], [5.077, 7.18, 0.0], [3.384, 3.59, 0.0], [5.077, 2.393, 0.0], [3.384, 8.376, 0.0], [1.692, 7.18, 0.0], [0.0, 3.59, 0.0], [1.692, 2.393, 0.0], [0.0, 8.376, 0.0], [0.0, 0.0, 1.692], [5.077, 5.983, 1.692], [0.0, 4.786, 1.692], [5.077, 1.197, 1.692], [3.384, 0.0, 1.692], [1.692, 5.983, 1.692], [3.384, 4.786, 1.692], [1.692, 1.197, 1.692], [1.692, 2.393, 3.384], [0.0, 8.376, 3.384], [1.692, 7.18, 3.384], [0.0, 3.59, 3.384], [5.077, 2.393, 3.384], [3.384, 8.376, 3.384], [5.077, 7.18, 3.384], [3.384, 3.59, 3.384], [3.383, 4.778, 5.126], [1.691, 1.216, 5.034], [3.383, 0.02, 5.054], [1.69, 5.957, 5.089], [-0.002, 4.779, 5.126], [5.075, 1.216, 5.034], [-0.002, 0.02, 5.054], [5.075, 5.958, 5.089], [5.073, 2.454, 6.659], [1.688, 2.454, 6.66], [6.766, 8.344, 6.727], [3.381, 8.344, 6.727], [1.69, 7.156, 6.752], [5.074, 7.157, 6.752], [6.767, 3.646, 6.917], [3.382, 3.645, 6.917], [1.687, 1.123, 8.196], [5.072, 1.123, 8.196], [-0.001, 9.397, 8.484], [3.384, 9.397, 8.484], [5.071, 6.28, 8.719], [1.686, 6.28, 8.719], [5.069, 2.858, 9.56], [1.685, 2.858, 9.56], [6.761, 4.412, 9.717], [3.376, 4.412, 9.717], [6.76, 1.365, 10.202], [3.375, 1.365, 10.202], [3.383, 7.778, 10.208], [6.767, 7.778, 10.208], [5.072, 6.105, 11.575], [1.688, 6.105, 11.575], [5.07, 9.308, 11.713], [1.686, 9.308, 11.713], [5.07, 2.983, 11.762], [1.686, 2.983, 11.762], [3.376, 4.576, 13.145], [6.761, 4.576, 13.145], [3.376, 7.716, 13.211], [6.761, 7.716, 13.211], [3.378, 1.35, 13.235], [6.762, 1.35, 13.235], [5.07, 2.959, 14.762], [5.069, 9.329, 14.763], [5.069, 6.139, 14.716], [1.685, 2.959, 14.762], [1.684, 9.329, 14.763], [1.684, 6.139, 14.716], [3.377, 4.545, 16.275], [3.377, 1.363, 16.314], [3.377, 7.735, 16.284], [6.762, 4.545, 16.275], [6.761, 1.363, 16.314], [6.762, 7.735, 16.284], [1.685, 6.137, 17.812], [1.685, 2.957, 17.863], [1.685, 9.345, 17.829], [5.069, 6.137, 17.812], [5.069, 2.957, 17.863], [5.07, 9.345, 17.829]]}, "structure_relaxed_in_r2scan": {"lattice_angstrom": [[6.769, 0.0, 0.0], [0.0, 9.573, 0.0], [1.681, 3.973, 34.259]], "species": ["W", "W", "W", "W", "W", "W", "W", "W", "W", "W", "W", "W", "W", "W", "W", "W", "W", "W", "B", "B", "As", "As", "B", "B", "As", "As", "As", "As", "B", "B", "As", "As", "B", "B", "B", "B", "As", "As", "B", "B", "As", "As", "B", "As", "B", "As", "B", "As", "B", "As", "B", "As", "B", "As", "B", "As", "B", "As", "B", "As", "B", "As", "B", "As", "B", "As", "B", "As", "B", "As", "B", "As", "B", "As", "B", "As", "B", "As", "B", "As", "B", "As", "B", "As", "B", "As", "B", "As", "B", "As", "B", "As", "B", "As", "B", "As", "B", "As", "B", "B", "As", "As", "B", "B", "As", "As", "As", "As", "B", "B", "As", "As", "B", "B", "W", "W", "W", "W", "W", "W", "W", "W", "W", "W", "W", "W", "W", "W", "W", "W", "W", "W", "W", "W", "W", "W", "W", "W", "W", "W", "W", "W", "W", "W", "W", "W", "W", "W", "W", "W"], "cartesian_positions_angstrom": [[1.697, 3.763, -14.941], [5.081, 3.763, -14.941], [5.081, 0.566, -14.908], [1.697, 0.566, -14.908], [5.082, 7.008, -14.819], [1.698, 7.008, -14.819], [3.389, 5.402, -13.455], [6.774, 5.402, -13.455], [3.389, 2.165, -13.416], [6.774, 2.165, -13.416], [3.39, 8.529, -13.294], [6.774, 8.529, -13.294], [1.697, 0.613, -11.904], [5.081, 0.613, -11.904], [5.082, 3.756, -11.902], [1.698, 3.756, -11.902], [1.696, 6.809, -11.416], [5.081, 6.809, -11.416], [3.389, 5.266, -11.263], [6.774, 5.266, -11.263], [3.39, 8.758, -10.432], [6.774, 8.758, -10.432], [1.698, 2.211, -10.184], [5.082, 2.211, -10.184], [6.774, 3.509, -9.899], [3.39, 3.509, -9.899], [1.697, 6.027, -8.619], [5.08, 6.027, -8.619], [3.388, 9.559, -8.449], [6.773, 9.559, -8.449], [5.081, 1.17, -8.41], [1.696, 1.171, -8.409], [6.773, 4.841, -8.357], [3.388, 4.84, -8.356], [1.696, 7.166, -6.843], [5.081, 7.166, -6.842], [3.388, 8.351, -6.793], [6.772, 8.352, -6.791], [5.08, 2.406, -6.732], [1.695, 2.407, -6.732], [6.772, 3.608, -6.714], [3.388, 3.607, -6.713], [0.002, -0.012, -5.086], [5.079, 5.992, -5.1], [0.002, 4.8, -5.05], [5.078, 1.186, -5.068], [3.386, -0.014, -5.087], [1.694, 5.993, -5.101], [3.386, 4.8, -5.05], [1.695, 1.186, -5.068], [1.692, 2.393, -3.384], [0.0, 8.376, -3.384], [1.692, 7.18, -3.384], [0.0, 3.59, -3.384], [5.077, 2.393, -3.384], [3.384, 8.376, -3.384], [5.077, 7.18, -3.384], [3.384, 3.59, -3.384], [3.384, 4.786, -1.692], [1.692, 1.197, -1.692], [3.384, 0.0, -1.692], [1.692, 5.983, -1.692], [0.0, 4.786, -1.692], [5.077, 1.197, -1.692], [0.0, 0.0, -1.692], [5.077, 5.983, -1.692], [5.077, 7.18, 0.0], [3.384, 3.59, 0.0], [5.077, 2.393, 0.0], [3.384, 8.376, 0.0], [1.692, 7.18, 0.0], [0.0, 3.59, 0.0], [1.692, 2.393, 0.0], [0.0, 8.376, 0.0], [0.0, 0.0, 1.692], [5.077, 5.983, 1.692], [0.0, 4.786, 1.692], [5.077, 1.197, 1.692], [3.384, 0.0, 1.692], [1.692, 5.983, 1.692], [3.384, 4.786, 1.692], [1.692, 1.197, 1.692], [1.692, 2.393, 3.384], [0.0, 8.376, 3.384], [1.692, 7.18, 3.384], [0.0, 3.59, 3.384], [5.077, 2.393, 3.384], [3.384, 8.376, 3.384], [5.077, 7.18, 3.384], [3.384, 3.59, 3.384], [3.384, 4.767, 5.135], [1.691, 1.209, 5.04], [3.383, 0.01, 5.053], [1.691, 5.956, 5.088], [-0.001, 4.767, 5.134], [5.076, 1.208, 5.04], [-0.001, 0.01, 5.053], [5.076, 5.956, 5.088], [5.074, 2.446, 6.675], [1.69, 2.446, 6.675], [6.767, 8.34, 6.723], [3.382, 8.34, 6.723], [1.69, 7.154, 6.754], [5.074, 7.155, 6.755], [6.766, 3.634, 6.924], [3.382, 3.634, 6.924], [1.688, 1.11, 8.214], [5.072, 1.11, 8.214], [-0.004, 9.38, 8.498], [3.381, 9.379, 8.498], [5.072, 6.356, 8.741], [1.687, 6.356, 8.741], [5.072, 2.86, 9.585], [1.687, 2.86, 9.585], [6.765, 4.406, 9.736], [3.38, 4.406, 9.736], [6.764, 1.347, 10.217], [3.38, 1.347, 10.217], [3.378, 7.78, 10.22], [6.763, 7.78, 10.22], [5.07, 6.111, 11.592], [1.686, 6.111, 11.592], [5.071, 9.332, 11.733], [1.686, 9.332, 11.733], [5.071, 2.988, 11.777], [1.686, 2.988, 11.777], [3.378, 4.598, 13.143], [6.763, 4.598, 13.143], [3.378, 7.726, 13.21], [6.763, 7.726, 13.21], [3.378, 1.359, 13.265], [6.762, 1.359, 13.265], [5.07, 2.985, 14.76], [5.07, 9.354, 14.78], [5.07, 6.159, 14.711], [1.686, 2.985, 14.76], [1.686, 9.354, 14.78], [1.686, 6.159, 14.711], [3.378, 4.559, 16.257], [3.378, 1.371, 16.336], [3.378, 7.747, 16.271], [6.762, 4.559, 16.257], [6.762, 1.371, 16.336], [6.762, 7.747, 16.271], [1.685, 6.164, 17.79], [1.686, 2.976, 17.846], [1.685, 9.376, 17.83], [5.07, 6.164, 17.79], [5.07, 2.976, 17.846], [5.07, 9.376, 17.83]]}}], "notes_on_the_results": {"notes": ["in cell 1 the two interfaces together are rich in the semiconductor's anions, as the search could choose among a face's endings and add atoms; a real contact with fewer to draw on could have another barrier"]}, "run_times": ["structure search with the learned potential PET-MAD, 4 runs (88 to 172 atoms): 448 to 823 s each on 16 vCPUs (AMD EPYC, Intel Xeon).", "r²SCAN relaxation in our DFT code, 3 runs (142 to 172 atoms): 107 to 231 s each on 16 vCPUs (AMD EPYC).", "r²SCAN single point in our DFT code (172 atoms): 1,219 s on 16 vCPUs (AMD EPYC).", "r²SCAN single point in our DFT code, 2 runs (142 to 150 atoms): 139 to 336 s each on 16 vCPUs (AMD EPYC)."]}